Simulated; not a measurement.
{"formula": "Tl10Hg3Cl16", "space_group": "I4/m", "property": "electric field gradients and quadrupole couplings", "method": {"name": "r²SCAN+rVV10", "program": "dft", "known_error": "These runs use's own PAW data, which differ from the ground state's."}, "notes": ["The gradients are for atoms at rest. Vzz is the tensor's principal value of largest size. A coupling is the size of eQVzz/h, for the isotope's tabulated quadrupole moment Q (Stone, IAEA, INDC(NDS)-0833, 2021). A site's number counts its element's sites in the structure's order.", "Spin–orbit coupling is left out, which can move the gradients at and beside Tl and Hg. In our tests it moved some heavy elements' by next to nothing, and Bi's in Bi₂Se₃ by over half.", "The remaining notes are on the crystal's structure and ground state.", "Without spin–orbit coupling, the gap in r²SCAN+rVV10 of a halide of Tl or Pb is typically about 10% too narrow."], "caution": "Some of these results are doubtful; see the notes after them.", "structure": {"cell": {"a": 8.306, "c": 23.699}, "sites": [["Tl", "4e", 0, 0, 0.2632], ["Tl", "16i", 0.1326, 0.3363, 0.4105], ["Hg", "2a", 0, 0, 0], ["Hg", "4d", 0, 0.5, 0.25], ["Cl", "4e", 0, 0, 0.1002], ["Cl", "4e", 0, 0, 0.3993], ["Cl", "8h", 0.1512, 0.3257, 0], ["Cl", "16i", 0.173, 0.665, 0.3148]], "relaxed_in": "r²SCAN+rVV10", "starting_structure": "a calculated one from the Materials Project"}, "values": {"sites": {"Tl1": {"Vzz_1e21_V_per_m2": -2.62, "asymmetry": 0.0}, "Tl2": {"Vzz_1e21_V_per_m2": -5.73, "asymmetry": 0.75}, "Hg1": {"Vzz_1e21_V_per_m2": -43.7, "asymmetry": 0.0, "Vzz_axis": "along c (towards a neighbouring Cl)", "isotope": "201Hg", "quadrupole_coupling_size_MHz": 409, "highest_NQR_line_MHz": 205}, "Hg2": {"Vzz_1e21_V_per_m2": -4.73, "asymmetry": 0.0, "Vzz_axis": "along c", "isotope": "201Hg", "quadrupole_coupling_size_MHz": 44.3, "highest_NQR_line_MHz": 22.1}, "Cl1": {"Vzz_1e21_V_per_m2": 18.8, "asymmetry": 0.0, "isotope": "35Cl", "quadrupole_coupling_size_MHz": 37.1, "highest_NQR_line_MHz": 18.6}, "Cl2": {"Vzz_1e21_V_per_m2": -3.3, "asymmetry": 0.0, "isotope": "35Cl", "quadrupole_coupling_size_MHz": 6.52, "highest_NQR_line_MHz": 3.26}, "Cl3": {"Vzz_1e21_V_per_m2": 1.45, "asymmetry": 0.81, "isotope": "35Cl", "quadrupole_coupling_size_MHz": 2.87, "highest_NQR_line_MHz": 1.59}, "Cl4": {"Vzz_1e21_V_per_m2": 14.1, "asymmetry": 0.04, "isotope": "35Cl", "quadrupole_coupling_size_MHz": 27.8, "highest_NQR_line_MHz": 13.9}}}, "ground_state": {"method": "r²SCAN+rVV10", "program": "dft", "energy_above_hull_meV_per_atom": 9, "magnetic_order": "none"}, "notes_on_the_results": {"notes": ["We haven't compared a gradient at Tl1, Tl2, Hg1 and Hg2 with measurement, so the known error doesn't cover it.", "Where the asymmetry is near 1, Vzz's sign and axis say little."]}, "run_times": {"this_property": ["r²SCAN+rVV10 single point with electric field gradients (29 atoms, 75 k-points): 35 s on 4 vCPUs (Intel Xeon)."]}}